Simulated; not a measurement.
{"formula": "ZnInGaTe4", "space_group": "I-4", "property": "Raman spectrum", "method": {"name": "harmonic modes at Γ, from force constants by displacements in r²SCAN+rVV10, and Born charges and Raman tensors by perturbation theory in r²SCAN, with Placzek's formula for a powder's areas at 532 nm and 300 K, off resonance", "program": "The DFT code, with our own scripts for the modes, their symmetries and their areas", "known_error": "In our tests on 40 insulators, half of 110 measured Raman lines were met within 1.4%, and nine in ten within 7%; the line of largest area was the one that is measured strongest in 8 of 10 crystals (whose spectra we took from memory), and no efficiency was set against a measured one."}, "notes": ["Strongest means of largest area. Widths aren't calculated, and a narrow line may stand taller.", "Only a few kinds of bond are examined in naming a mode's motion, so it may also stretch others.", "Stability away from Γ wasn't calculated.", "The values leave out spin–orbit coupling.", "The remaining notes are on the crystal's structure and ground state.", "The gap in r²SCAN+rVV10 is typically 20 to 30% too narrow, by our tests.", "With spin–orbit coupling a gap in r²SCAN+rVV10 is usually too narrow, so it needn't be nearer the real one than the gap without."], "caution": "Some of these results are doubtful; see the notes after them.", "values": {"lines_allowed_by_symmetry": 13, "strongest_line_cm-1": 105, "strongest_line_percent_of_area": 53, "strongest_line_efficiency_1e-9_per_cm_per_sr": 14000, "total_efficiency_1e-9_per_cm_per_sr": 27000, "lines": [{"frequency_cm-1": 55, "symmetry": "E", "area_percent_of_strongest": 2, "kinetic_energy_and_motion": "Te 59%, In 21%"}, {"frequency_cm-1": 71, "symmetry": "B", "area_percent_of_strongest": 2, "kinetic_energy_and_motion": "Te 53%, Zn 27%, Ga 18%"}, {"frequency_cm-1": 73, "symmetry": "E", "area_percent_of_strongest": 16, "kinetic_energy_and_motion": "Te 71%"}, {"frequency_cm-1": 85, "symmetry": "B", "area_percent_of_strongest": 21, "kinetic_energy_and_motion": "Te 59%, In 38%"}, {"frequency_cm-1": 105, "symmetry": "A", "area_percent_of_strongest": 100, "kinetic_energy_and_motion": "Te 100%"}, {"frequency_cm-1": 129, "symmetry": "A", "area_percent_of_strongest": 24, "kinetic_energy_and_motion": "Te 100%"}, {"frequency_cm-1": 141, "symmetry": "A", "area_percent_of_strongest": 5, "kinetic_energy_and_motion": "Te 100%"}, {"frequency_cm-1": 160, "symmetry": "E", "area_percent_of_strongest": 6, "kinetic_energy_and_motion": "Zn 69%, Te 30%; stretches Zn–Te"}, {"frequency_cm-1": 163, "symmetry": "B", "area_percent_of_strongest": 8, "kinetic_energy_and_motion": "Te 57%, In 43%"}, {"frequency_cm-1": 172, "symmetry": "E", "area_percent_of_strongest": 3, "kinetic_energy_and_motion": "In 54%, Te 45%"}, {"frequency_cm-1": 175, "symmetry": "B", "area_percent_of_strongest": 2, "kinetic_energy_and_motion": "Zn 57%, Te 41%; stretches Zn–Te"}, {"frequency_cm-1": 195, "symmetry": "E", "area_percent_of_strongest": 2, "kinetic_energy_and_motion": "Ga 70%, Te 27%; stretches Ga–Te"}, {"frequency_cm-1": 211, "symmetry": "B", "area_percent_of_strongest": "<1", "kinetic_energy_and_motion": "Ga 69%, Te 22%; stretches Ga–Te"}], "optical_modes_by_where_symmetry_allows_them": {"Raman": "3A", "Raman and infrared": "5B + 5E"}, "mean_electronic_permittivity": 9.03}, "structure": {"cell": {"a": 6.017, "c": 12.229}, "sites": [["Zn", "2a", 0, 0, 0], ["In", "2c", 0, 0.5, 0.25], ["Ga", "2b", 0, 0, 0.5], ["Te", "8g", 0.2199, 0.2763, 0.6276]], "relaxed_in": "r²SCAN+rVV10", "starting_structure": "a calculated one, made by putting other elements into a structure from the Materials Project or the Crystallography Open Database and relaxing it with the learned potential PET-OMat"}, "ground_state": {"method": "r²SCAN+rVV10", "program": "dft", "energy_above_hull_meV_per_atom": 3, "magnetic_order": "none"}, "notes_on_the_results": {"notes": ["In the vibration at 105 cm⁻¹, with the largest move of an atom taken as 0.1 Å, the first-order changes of length include +0.03 Å for Ga–Te (2.64 Å long), +0.05 Å for Zn–Te (2.66 Å long) and +0.04 Å for In–Te (2.80 Å long).", "With a least direct gap of only 1.45 eV in r²SCAN+rVV10, the Raman strengths are rough, and in our test a gap of 1.2 eV gave ZnO the wrong strongest line. They grow fast as a gap narrows, so any error in the gap shows in them, and a laser of 2.33 eV that is near the real gap, or above it, gives other strengths, by resonance.", "Polar modes are given at their transverse frequencies, with only the Raman area that is scattered within about 15 cm⁻¹ of those. Their longitudinal and oblique waves scatter at other frequencies, up to 222 cm⁻¹, and are left out of the lines, the total and the shares."]}, "run_times": {"this_property": ["r²SCAN+rVV10 finite-difference Γ-point phonons with their ground state (7 atoms, 5×5×5 k-mesh): 6 s on one H100 GPU.", "r²SCAN DFPT permittivity and Born charges with their ground state (7 atoms, 5×5×5 k-mesh, 8×8×8 k-mesh for the density and further k-points of its own for the field's response): 2.3 min on 4 vCPUs (AMD EPYC 9R45).", "r²SCAN DFPT Raman tensors and χ⁽²⁾ with their ground state (7 atoms, 4×4×4 k-mesh, 9×9×9 k-mesh for the density and further k-points of its own for the field's response): 22 s on one H100 GPU.", "Together these used 9.2 vCPU-minutes and 28 s of an H100."]}}